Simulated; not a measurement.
{"formula": "NiPd2Se6", "space_group": "C2/m", "property": "plasma frequency and Fermi velocity", "method": {"name": "r²SCAN+rVV10", "program": "The DFT code and BoltzTraP2 26.3.1", "known_error": "In our tests on 28 metals, its plasma frequencies missed the measured ones by 13% in the median and were mostly too high, most of all in the magnets Fe and FeSn, at 1.7 and 2.6 times the measured."}, "notes": ["BoltzTraP2 interpolated the bands from 295 irreducible k-points. The sums over the Fermi surface are at 300 K, without spin–orbit coupling. The plasma frequency is Drude's, unscreened. All electrons are taken to have one mean free path λ, which isn't calculated. Correlations that make electrons heavier are left out."], "values": {"plasma_frequency_eV": 2.31, "rms_fermi_velocity_1e5_m_per_s": 3.97, "resistivity_times_mean_free_path_1e-16_ohm_m2": 37.8, "lowest_plasma_frequency_eV": 2.14, "highest_plasma_frequency_eV": 2.45, "resistivity_times_mean_free_path_along_best_axis_1e-16_ohm_m2": 34.7, "resistivity_times_mean_free_path_along_worst_axis_1e-16_ohm_m2": 43.2}, "structure": {"cell": {"a": 11.263, "b": 3.611, "c": 11.816, "beta": 128.24}, "sites": [["Ni", "2a", 0, 0, 0], ["Pd", "4i", 0.3345, 0, 0.6704], ["Se", "4i", 0.0886, 0, 0.4192], ["Se", "4i", 0.2364, 0, 0.2355], ["Se", "4i", 0.4255, 0, 0.077]], "relaxed_in": "r²SCAN+rVV10", "starting_structure": "a calculated one from the Alexandria database"}, "ground_state": {"method": "r²SCAN+rVV10", "program": "dft", "energy_above_hull_meV_per_atom": 41, "magnetic_order": "none"}, "notes_on_the_results": {"notes": ["The plasma frequency is 2.45 eV along b, 2.32 at 13° from a and 2.14 at 13° from the normal to the ab plane, with a root mean square of 2.31. On their own k-mesh, these sums have 0.27 states per eV and atom at the Fermi level.", "The resistivity times λ is 34.7 × 10⁻¹⁶ Ω m² along b, 36.6 at 11° from a and 43.2 at 11° from the normal to the ab plane, with a harmonic mean of 37.8."]}, "run_times": {"this_property": ["r²SCAN+rVV10 single point with band energies, 3 runs (9 atoms, 288 k-points): from 18 s (bands at 125 k-points) to 22 s (bands at 320 k-points) on 16 vCPUs (AMD EPYC), summing to 59 s.", "BoltzTraP2, band interpolation and Boltzmann transport, 2 runs (9 atoms, 6 bands): 3 s (125 irreducible k-points) and 4 s (295 irreducible k-points) on 4 vCPUs (AMD EPYC).", "Together these used 16 vCPU-minutes."]}}